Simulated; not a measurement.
{"formula": "C2H10N2OS3W", "space_group": "P2_1/c", "property": "Bader charges", "method": {"name": "r²SCAN+rVV10, with Bader's analysis of the density", "program": "our DFT code", "known_error": "In our tests on over 100 crystals, our DFT code's and VASP's mean charges of an element differed by 0.01 e in the median, and by about 0.3 e at most, in perchlorates, where our DFT code's match a calculation with all the electrons."}, "notes": ["Sites are numbered by element in the order of the structure's list, and are given only where an element's atoms differ by 0.05 e or more.", "A Bader charge is not an oxidation state: in a salt it's usually smaller, and in an alloy it also counts how the atoms share the space.", "Our own script averages the atoms' charges, and gives any maximum of the density on a bond between two like atoms of a non-metal or metalloid to those atoms.", "The values leave out spin–orbit coupling.", "The remaining notes are on the crystal's structure and ground state.", "In a crystal of molecules, the gap in r²SCAN+rVV10 was typically 35 to 45% narrower than by G₀W₀ in our tests."], "structure": {"cell": {"a": 8.81, "b": 10.56, "c": 12.646, "beta": 132.93}, "sites": [["N", "4e", 0.1519, 0.0874, 0.2329], ["N", "4e", 0.2108, 0.659, 0.2814], ["H", "4e", -0.0006, 0.2098, 0.7554], ["H", "4e", 0.006, 0.0581, 0.1395], ["H", "4e", 0.0447, 0.2449, 0.4101], ["H", "4e", 0.138, 0.0231, 0.3839], ["H", "4e", 0.19, 0.1685, 0.2093], ["H", "4e", 0.2186, 0.5854, 0.2314], ["H", "4e", 0.2549, 0.0152, 0.2615], ["H", "4e", 0.2664, 0.6248, 0.3787], ["H", "4e", 0.3071, 0.7323, 0.3023], ["H", "4e", 0.316, 0.1465, 0.4445], ["W", "4e", 0.4604, 0.6279, 0.6918], ["C", "4e", 0.003, 0.2105, 0.3121], ["C", "4e", 0.1602, 0.1126, 0.3528], ["O", "4e", 0.3873, 0.6227, 0.792], ["S", "4e", 0.1987, 0.1191, 0.6588], ["S", "4e", 0.3144, 0.034, 0.0402], ["S", "4e", 0.3492, 0.6948, 0.0714]], "relaxed_in": "r²SCAN+rVV10", "starting_structure": "a measured one from the Crystallography Open Database"}, "values": {"mean_charges_e": {"N": -1.15, "H": 0.33, "W": 2.11, "C": 0.29, "O": -1.07, "S": -0.86}, "charges_of_unlike_sites_e": {"H1": 0.07, "H2": 0.45, "H3": 0.1, "H4": 0.08, "H5": 0.47, "H6": 0.47, "H7": 0.52, "H8": 0.46, "H9": 0.52, "H10": 0.11, "S1": -0.87, "S2": -0.9, "S3": -0.82}, "mean_basin_volumes_Å3": {"N": 12.7, "H": 4.0, "W": 14.3, "C": 8.0, "O": 17.8, "S": 33.8}}, "ground_state": {"method": "r²SCAN+rVV10", "program": "our DFT code", "energy_above_hull_meV_per_atom": 56, "magnetic_order": "none"}, "run_times": {"this_property": ["Our DFT code, r²SCAN+rVV10 single point with Bader charges (76 atoms, 54 k-points): 67 s on 16 vCPUs (Intel Xeon)."]}}